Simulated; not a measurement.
{"material": "amorphous SiO₂/largely crystalline HfO₂ with an oxide layer of 75% Yb and 25% Ba", "family": "dipole layers between amorphous silica and largely crystalline hafnia", "design": {"dopant": "Ba", "codopant": "Yb", "share": 75}, "added_cations_1e14_per_cm2": {"Ba": 1.81, "Yb": 5.44}, "method": "Learned potentials made this structure. NEP89 quenched the two films, and PET-MAD relaxed them, and then, with every mass set to 25 u, melted the middle of the stack at 5000 K, held it at 3200 K for 4.5 ps, cooled it to 1400 K in 9 ps and then to 100 K, and relaxed it. r²SCAN in VASP at 420 eV (PAW, Γ point, dipole correction) then relaxed it for up to 12 steps, towards 0.12 eV/Å. Atoms tagged 0 stayed where the potentials put them, and those tagged 2 moved as one body. A threshold shift is the vacuum step of a blank, which is the same stack with a layer of HfO₂, less this stack's. The learned potential is poor for open 4f shells, so it melted Lu in place of Yb, and only the DFT relaxation tells the two apart. There Yb is trivalent, with its 4f electrons held in the core, so their levels are left out of the gap. Our DFT code has no PAW file of Eu, Gd or Yb with 4f in the core, so VASP calculated these cells. The undoped ones are our DFT code's.", "check_against_measurements": "This method missed its check: for six elements, differences between mean shifts were 0.32 V off, where 0.25 was allowed and predicting no change gives 0.44. That supports a large change's direction, and not its size. The other quantities are unchecked. No measured shift was compared for Ba. No measured shift was compared for Yb.", "limits": "There is no silicon channel, gate metal or fixed charge, and the layer was put at the interface by hand. The potentials have no explicit long-range electrostatics. PET-MAD's energies favour large dipoles more than r²SCAN's do, so it probably exaggerates differences between layers. The slab's free faces can set its gap. The melt's height is fixed by an assumed volume for each oxide, which the added thickness mostly repeats.", "note": "This is one small glass. Its step scatters from glass to glass by 0.6 to 1.2 V, depending on the layer, so only the mean of many is a prediction. A state's shares are of its weight inside VASP's PAW spheres, and another division would give other shares.", "zero_of_the_shifts": "The blank only adds HfO₂ to HfO₂, which should shift nothing, yet its vacuum step lies 0.26 ± 0.05 V from that of the stack with no layer, for an unknown cause. So the zero of these shifts is unsure by about that much, and those from the blank were mostly more negative than the measured ones.", "threshold_shift_of_all_cells_V": {"mean": -0.688, "standard_error": 0.084, "cells": 128, "mean_from_the_stack_with_no_layer": -0.423}, "r2SCAN": {"vacuum_step_hafnia_less_silica_eV": 0.321, "slab_gap_eV": 3.821, "highest_filled_state_shares": {"O": 0.94, "Si": 0.0, "Hf": 0.06, "Yb": 0.0, "Ba": 0.0}, "lowest_empty_state_shares": {"O": 0.55, "Si": 0.3, "Hf": 0.02, "Yb": 0.11, "Ba": 0.02}, "threshold_shift_V": -1.237, "largest_force_left_eV_per_angstrom": 0.158, "dopants": {"Ba": {"effective_coordination_number": 5.76, "oxygen_bond_angstrom": 2.8, "share_of_its_oxygens_on_Si": 0.82, "share_of_its_oxygens_on_Hf": 0.18}, "Yb": {"effective_coordination_number": 5.31, "oxygen_bond_angstrom": 2.214, "share_of_its_oxygens_on_Si": 0.65, "share_of_its_oxygens_on_Hf": 0.46}}, "Si_O_Si_bridges": 39, "oxygens_on_one_Si": 18, "O_O_bonds": 0}, "structure_from_the_learned_potentials": {"cell_angstrom": [10.5, 10.5, 30.0], "elements": "O O O O O O O O O O Si O O Si O Si O Si Si Si O O Si O Si Si O O O O O O O O O Si Si Si Si O O O O Si Si Si Si O O O O O O Si O Si Si Si O Si Si O O O Si O O O O O O O O O Hf O O Hf O O O O Hf Hf O Hf Hf O O O O O O O Hf Hf Hf O O O Hf O O O O Hf O O O O O Hf Hf O O O O Hf O O O Hf Hf O O Hf Hf O O O Hf O Hf O O Hf Hf O Hf O Hf O O O Yb Ba O O O O O Yb O O Yb Yb Yb Ba O O O Yb O", "tags": "1111110101100110011011001100011111101000000011001010110101000101010000002122121222221111211211111221122111122212122222112121221122222111112122111111111111111111111", "positions_angstrom": [[7.151, 6.69, 13.378], [4.161, 4.789, 13.123], [8.482, 9.7, 10.529], [1.657, 2.306, 11.724], [9.054, 6.441, 11.46], [9.452, 7.82, 13.906], [4.453, 9.65, 7.07], [1.123, 4.404, 15.709], [8.537, 1.467, 6.621], [4.519, 5.046, 18.896], [3.245, 5.709, 12.161], [7.376, 3.233, 5.308], [0.946, 4.693, 7.31], [3.032, 0.741, 15.856], [5.946, 0.132, 10.92], [6.876, 3.673, 9.232], [5.668, 2.308, 6.833], [7.011, 9.375, 11.142], [1.278, 3.553, 10.732], [7.638, 4.477, 6.349], [7.638, 4.581, 10.327], [6.931, 2.133, 9.755], [7.037, 1.801, 6.093], [3.736, 7.984, 9.129], [8.481, 0.216, 16.781], [9.929, 10.113, 9.836], [4.227, 7.091, 6.722], [0.634, 2.072, 6.902], [2.06, 8.692, 7.203], [6.932, 8.566, 15.272], [2.301, 4.729, 11.195], [4.275, 6.414, 11.08], [10.405, 0.813, 13.076], [10.254, 4.136, 10.798], [6.155, 3.355, 14.77], [10.15, 5.696, 7.334], [5.178, 2.826, 15.964], [1.544, 3.213, 7.639], [5.978, 0.838, 9.48], [6.539, 0.26, 5.716], [0.088, 8.867, 9.036], [5.784, 6.479, 8.699], [7.687, 3.846, 7.847], [4.573, 2.698, 7.959], [6.463, 8.175, 13.779], [4.977, 7.238, 9.902], [0.469, 8.68, 7.454], [9.09, 5.178, 6.208], [6.188, 8.134, 10.531], [5.279, 3.87, 8.874], [7.081, 9.258, 12.741], [10.352, 9.984, 6.678], [1.611, 0.438, 15.221], [1.178, 0.751, 12.133], [9.738, 0.863, 8.808], [8.796, 6.553, 13.091], [5.798, 6.813, 7.091], [9.15, 5.251, 10.342], [4.536, 1.378, 8.915], [9.944, 0.983, 7.208], [3.575, 8.362, 7.54], [4.233, 4.155, 16.227], [6.461, 5.6, 6.262], [9.46, 5.291, 13.829], [6.073, 9.755, 6.933], [4.893, 7.873, 13.765], [9.519, 5.755, 8.827], [6.605, 8.215, 6.781], [3.15, 3.108, 7.298], [6.627, 10.364, 8.349], [1.504, 2.949, 9.227], [10.481, 7.232, 6.936], [4.613, 1.331, 22.874], [7.759, 4.987, 18.673], [1.111, 8.052, 24.264], [1.108, 9.306, 22.681], [10.215, 0.014, 21.012], [6.36, 5.468, 23.164], [7.276, 5.662, 16.122], [1.113, 6.581, 22.876], [6.359, 4.093, 24.634], [8.107, 9.308, 22.681], [9.86, 5.47, 23.164], [4.613, 2.801, 24.266], [2.836, 7.902, 20.708], [9.954, 1.255, 19.447], [8.32, 7.365, 16.268], [9.891, 5.394, 21.032], [8.11, 6.584, 22.874], [10.185, 6.748, 16.646], [1.447, 2.453, 19.458], [1.114, 4.055, 22.684], [6.33, 5.352, 21.06], [1.179, 10.192, 18.768], [0.946, 4.224, 20.486], [1.095, 9.089, 20.585], [3.092, 6.518, 19.279], [2.862, 1.653, 24.692], [2.86, 4.094, 24.642], [2.511, 10.467, 12.668], [8.1, 4.367, 20.482], [9.856, 1.654, 24.691], [2.862, 6.905, 24.692], [2.796, 1.627, 17.216], [1.617, 5.109, 18.784], [4.845, 3.977, 20.602], [2.89, 5.04, 21.009], [6.36, 9.345, 24.639], [8.111, 1.336, 22.865], [4.611, 6.583, 22.872], [5.984, 0.017, 20.905], [9.858, 0.218, 23.165], [2.83, 1.013, 19.166], [6.359, 6.902, 24.691], [9.86, 6.904, 24.69], [4.617, 9.307, 22.679], [4.608, 4.056, 22.683], [2.86, 0.219, 23.164], [1.299, 8.297, 15.269], [9.68, 3.055, 20.251], [1.11, 1.331, 22.881], [4.589, 9.144, 20.548], [4.612, 8.052, 24.264], [4.516, 10.25, 18.749], [2.861, 9.345, 24.633], [8.111, 2.802, 24.26], [6.24, 1.204, 19.158], [8.094, 0.898, 19.599], [8.111, 4.06, 22.678], [6.365, 1.651, 24.688], [8.11, 8.053, 24.265], [9.859, 4.096, 24.635], [6.363, 0.216, 23.163], [2.859, 10.432, 20.938], [9.47, 1.338, 17.465], [0.76, 8.282, 17.471], [6.181, 6.049, 18.062], [0.63, 0.012, 10.801], [1.111, 2.804, 24.268], [7.286, 7.728, 17.871], [2.862, 5.466, 23.168], [9.856, 9.346, 24.636], [0.34, 7.776, 19.355], [6.602, 2.94, 20.254], [5.392, 8.902, 17.121], [8.836, 3.378, 15.61], [3.861, 9.827, 15.84], [5.029, 7.608, 19.242], [9.418, 9.298, 16.732], [5.839, 2.301, 17.318], [4.246, 2.244, 19.791], [10.227, 9.963, 14.602], [4.137, 1.766, 15.125], [7.013, 10.454, 17.436], [2.335, 3.839, 17.195], [2.942, 8.817, 14.036], [5.386, 5.522, 14.864], [4.457, 2.272, 12.625], [2.336, 6.717, 13.083], [8.532, 0.651, 15.228], [5.016, 6.808, 16.554], [0.751, 6.206, 14.727], [2.575, 7.599, 17.714]]}, "structure_after_r2SCAN": {"cell_angstrom": [10.5, 10.5, 30.0], "elements": "O O O O O O O O O O Si O O Si O Si O Si Si Si O O Si O Si Si O O O O O O O O O Si Si Si Si O O O O Si Si Si Si O O O O O O Si O Si Si Si O Si Si O O O Si O O O O O O O O O Hf O O Hf O O O O Hf Hf O Hf Hf O O O O O O O Hf Hf Hf O O O Hf O O O O Hf O O O O O Hf Hf O O O O Hf O O O Hf Hf O O Hf Hf O O O Hf O Hf O O Hf Hf O Hf O Hf O O O Yb Ba O O O O O Yb O O Yb Yb Yb Ba O O O Yb O", "tags": "1111110101100110011011001100011111101000000011001010110101000101010000002122121222221111211211111221122111122212122222112121221122222111112122111111111111111111111", "positions_angstrom": [[7.183, 6.509, 13.32], [4.253, 4.662, 13.046], [8.48, 9.688, 10.533], [1.644, 2.24, 11.736], [9.107, 6.403, 11.441], [9.452, 7.669, 13.902], [4.453, 9.65, 7.07], [1.253, 4.126, 15.616], [8.537, 1.467, 6.621], [4.574, 4.666, 18.787], [3.307, 5.601, 12.135], [7.376, 3.233, 5.308], [0.946, 4.693, 7.31], [3.174, 0.43, 15.792], [5.968, 0.125, 10.924], [6.876, 3.673, 9.232], [5.668, 2.308, 6.833], [7.013, 9.347, 11.155], [1.287, 3.494, 10.749], [7.638, 4.477, 6.349], [7.656, 4.569, 10.318], [6.935, 2.128, 9.734], [7.037, 1.801, 6.093], [3.736, 7.984, 9.129], [8.511, -0.11, 16.733], [9.922, 10.11, 9.843], [4.227, 7.091, 6.722], [0.634, 2.072, 6.902], [2.06, 8.692, 7.203], [6.942, 8.276, 15.257], [2.34, 4.644, 11.182], [4.284, 6.356, 11.043], [10.512, 0.645, 13.147], [10.268, 4.092, 10.787], [6.25, 3.077, 14.668], [10.15, 5.696, 7.334], [5.302, 2.51, 15.872], [1.544, 3.213, 7.639], [5.978, 0.838, 9.48], [6.539, 0.26, 5.716], [0.088, 8.867, 9.036], [5.784, 6.479, 8.699], [7.687, 3.846, 7.847], [4.573, 2.698, 7.959], [6.474, 7.982, 13.744], [4.972, 7.227, 9.902], [0.469, 8.68, 7.454], [9.09, 5.178, 6.208], [6.174, 8.142, 10.499], [5.279, 3.87, 8.874], [7.078, 9.119, 12.74], [10.352, 9.984, 6.678], [1.794, 0.102, 15.078], [1.238, 0.658, 12.142], [9.738, 0.863, 8.808], [8.837, 6.407, 13.068], [5.798, 6.813, 7.091], [9.176, 5.214, 10.334], [4.536, 1.378, 8.915], [9.944, 0.983, 7.208], [3.575, 8.362, 7.54], [4.33, 3.823, 16.111], [6.461, 5.6, 6.262], [9.518, 5.127, 13.761], [6.073, 9.755, 6.933], [4.905, 7.709, 13.686], [9.519, 5.755, 8.827], [6.605, 8.215, 6.781], [3.15, 3.108, 7.298], [6.627, 10.364, 8.349], [1.504, 2.949, 9.227], [10.481, 7.232, 6.936], [4.679, 0.903, 22.752], [7.808, 4.585, 18.564], [1.177, 7.624, 24.141], [1.174, 8.878, 22.558], [10.283, -0.387, 20.9], [6.425, 5.04, 23.041], [7.36, 5.366, 16.046], [1.179, 6.153, 22.753], [6.425, 3.665, 24.511], [8.173, 8.88, 22.558], [9.926, 5.042, 23.041], [4.678, 2.373, 24.143], [2.897, 7.526, 20.592], [10.005, 0.864, 19.367], [8.374, 7.074, 16.204], [9.948, 4.971, 20.926], [8.176, 6.156, 22.751], [10.224, 6.431, 16.556], [1.501, 2.029, 19.42], [1.179, 3.627, 22.561], [6.387, 4.952, 20.94], [1.266, 9.779, 18.646], [1.0, 3.808, 20.388], [1.16, 8.698, 20.49], [3.148, 6.12, 19.203], [2.928, 1.225, 24.569], [2.926, 3.666, 24.519], [2.613, 10.37, 12.545], [8.156, 3.969, 20.373], [9.922, 1.226, 24.568], [2.928, 6.477, 24.569], [2.885, 1.298, 17.143], [1.679, 4.701, 18.706], [4.901, 3.591, 20.491], [2.958, 4.652, 20.904], [6.426, 8.917, 24.516], [8.177, 0.908, 22.742], [4.676, 6.155, 22.75], [6.04, -0.385, 20.795], [9.924, -0.21, 23.042], [2.891, 0.624, 19.083], [6.425, 6.474, 24.568], [9.926, 6.476, 24.567], [4.682, 8.879, 22.556], [4.673, 3.628, 22.56], [2.926, -0.209, 23.041], [1.345, 8.037, 15.235], [9.728, 2.684, 20.084], [1.175, 0.903, 22.758], [4.637, 8.757, 20.455], [4.678, 7.624, 24.141], [4.554, 9.865, 18.668], [2.927, 8.917, 24.51], [8.176, 2.374, 24.137], [6.3, 0.827, 19.096], [8.151, 0.542, 19.532], [8.176, 3.632, 22.555], [6.431, 1.223, 24.566], [8.175, 7.625, 24.142], [9.925, 3.668, 24.512], [6.429, -0.212, 23.04], [2.915, 10.041, 20.837], [9.525, 1.01, 17.392], [0.825, 7.935, 17.42], [6.26, 5.701, 18.01], [0.623, 0.005, 10.794], [1.176, 2.376, 24.145], [7.348, 7.379, 17.812], [2.927, 5.038, 23.046], [9.921, 8.918, 24.513], [0.388, 7.396, 19.272], [6.647, 2.563, 20.151], [5.453, 8.539, 17.084], [8.906, 3.092, 15.568], [3.976, 9.508, 15.798], [5.083, 7.223, 19.156], [9.46, 8.978, 16.694], [5.949, 1.976, 17.226], [4.296, 1.861, 19.692], [10.298, 9.703, 14.596], [4.275, 1.435, 15.047], [7.054, 10.107, 17.397], [2.452, 3.508, 17.104], [2.961, 8.65, 13.983], [5.497, 5.234, 14.816], [4.444, 2.104, 12.587], [2.38, 6.579, 13.061], [8.555, 0.324, 15.179], [5.088, 6.459, 16.504], [0.822, 5.943, 14.698], [2.606, 7.165, 17.628]]}, "run_times": ["melt and quench of 2 cells with the learned potential PET-MAD, 64 runs (163 atoms): 3,443 to 9,035 s each on 4 vCPUs (AMD EPYC, Intel Xeon).", "r²SCAN relaxation in VASP, 128 runs (163 atoms): 1,469 to 5,126 s each on 16 vCPUs (AMD EPYC, Intel Xeon).", "HSE06 single point in VASP, 4 runs (163 atoms): 1,320 to 2,649 s each on 16 vCPUs (AMD EPYC, Intel Xeon)."]}